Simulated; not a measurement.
{"formula": "Ba6Ge2O", "space_group": "P2_1/c", "property": "spin–orbit splittings at the band edges", "method": {"name": "r²SCAN with spin–orbit coupling", "program": "dft", "known_error": "In our tests on 11 semiconductors with no atom heavier than tellurium, r²SCAN's split-off energies were typically 5% under the measured ones (in Carrier and Wei, arXiv:cond-mat/0403409), while its gaps are usually too narrow, and its spin splittings have had only one test against measurement (Sakano et al., arXiv:1205.3005)."}, "notes": ["The bands, and so the gap, were made self-consistent with spin–orbit coupling, with no atom moved.", "The crystal has an inversion, which with time reversal keeps every level twofold, so no band's spins are split.", "Coordinates of k are in the reciprocal axes of the conventional cell."], "caution": "The crystal's structure or ground state is in some doubt; see the notes after the results.", "structure": {"cell": {"a": 7.612, "b": 8.134, "c": 13.375, "beta": 124.53}, "sites": [["Ba", "4e", 0.1277, 0.2018, 0.4436], ["Ba", "4e", 0.2391, 0.6804, 0.4469], ["Ba", "4e", 0.3415, 0.0317, 0.2383], ["Ge", "4e", 0.2251, 0.0712, 0.7495], ["O", "2a", 0, 0, 0]], "relaxed_in": "r²SCAN", "starting_structure": "a calculated one from the Alexandria database"}, "values": {"r²SCAN_gap_without_the_coupling_eV": 0.19, "r²SCAN_gap_with_the_coupling_eV": 0.18, "valence_top_at": "zone-boundary point k = (0.5, 0, 0)", "conduction_bottom_at": "zone-boundary point k = (0.5, 0, 0)", "valence_spin_splitting_meV": 0, "valence_spin_splitting_coefficient_α_eV_Å": 0, "conduction_spin_splitting_meV": 0, "conduction_spin_splitting_coefficient_α_eV_Å": 0}, "ground_state": {"method": "r²SCAN", "program": "dft", "energy_above_hull_meV_per_atom": null, "magnetic_order": "none"}, "notes_on_the_results": {"notes": ["Without the coupling, neither edge is a threefold level that lies clear of the other bands, so no split-off energy is given.", "The remaining notes are on the crystal's structure and ground state.", "In r²SCAN, a gap as narrow as this crystal's is often half the real one, or less."]}, "run_times": {"this_property": ["r²SCAN+SOC single point with band energies (18 atoms, 24 k-points, with a search for the band edges over many further k-points): 43 s on 16 vCPUs (AMD EPYC)."]}}